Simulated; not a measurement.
{"formula": "Ba2HfSe2S2", "space_group": "I4/mmm", "property": "point defect", "of": {"defect": "Ba vacancy"}, "method": {"name": "HSE06 supercell at one k-point, with the atoms held where r²SCAN+rVV10 left them after a search in PBEsol, and corrected for its size", "program": "VASP 6.6.1, with our DFT code for the band gap and the permittivities, and pydefect 0.10.1 for the correction"}, "notes": ["Charges from +4 to −2 were calculated, in a supercell of 56 atoms whose images lie 9.9 Å apart. There, at one mean-value k-point, away from Γ, VASP relaxed 34 defect structures with PBEsol, and then, with r²SCAN+rVV10, the best at each charge that the defect held. A relaxation stops, often at its first step in the second functional, once it is predicted to gain under 4 meV more in the first or 8 meV in the second, and that gain is counted. One that runs out of steps may have up to 50 meV left. The size correction (after Kumagai and Oba) uses a static permittivity of 17 to 30 by axis.", "At a charge of 0 or above, the vacancy's holes can bond the anions around it in many ways. So further starting structures brought those anions together, or moved one towards the empty site. The most promising new structures, if any, were also relaxed in r²SCAN+rVV10, and count where it finds them clearly lower. A still lower one isn't ruled out.", "Only the nearest neighbours are listed, so longer bonds may be left out.", "The remaining notes are on the crystal's structure and ground state.", "With spin–orbit coupling a gap in r²SCAN+rVV10 is usually too narrow, so it needn't be nearer the real one than the gap without."], "caution": "Some of these results are doubtful; see the notes after them.", "values": {"host_band_gap_eV": 1.41, "stable_charges": null, "transition_levels": [{"charges": "+4/+2", "above_valence_band_eV": null, "below_conduction_band_eV": null}, {"charges": "+2/-2", "above_valence_band_eV": null, "below_conduction_band_eV": null}]}, "structure": {"cell": {"a": 4.939, "c": 16.352}, "sites": [["Ba", "4e", 0, 0, 0.3611], ["Hf", "2a", 0, 0, 0], ["Se", "4e", 0, 0, 0.1644], ["S", "4c", 0, 0.5, 0]], "relaxed_in": "r²SCAN+rVV10", "starting_structure": "a calculated one from the Alexandria database"}, "ground_state": {"method": "r²SCAN+rVV10", "program": "our DFT code", "energy_above_hull_meV_per_atom": 0, "magnetic_order": "none"}, "notes_on_the_results": {"notes": ["VASP then ran HSE06 on five of the defect's structures and on the perfect cell, with the atoms held. Those are the states that were stable in r²SCAN or might become so, and the hybrid hasn't tested any other charge. The valence-band top is the perfect cell's highest level, moved by r²SCAN's step from its k-point to the true top, and the gap of 1.4 eV is HSE06's by our DFT code. These values leave out spin–orbit coupling, which narrows the ground state's gap by 0.11 eV.", "As the Fermi level rises through the gap, the defect's charge seems to go from +4 to +2, then −2. (+4/+2) isn't settled, and came out 0.31 eV above the valence-band top and 1.10 eV below the conduction-band bottom. It takes more than one electron at once (negative U), and there the charge +3 lies 0.29 eV higher. (+2/−2) isn't settled: at a charge of −1, its hole might trap itself in so polar a crystal, and no distortion that would trap it was calculated. Whatever that state's energy, the charges 0 and −2 cross 0.61 eV above the valence-band top and 0.80 eV below the conduction-band bottom. The charge of +2 may not be stable at all, since the state at a charge of −1 may lie lower.", "Counting from the valence-band top, the study from r²SCAN+rVV10's energies, in the same gap, has (+4/+3) at 0.17 eV; (+3/+2) at 0.19 eV; (+2/−2) unsettled at 0.80 eV.", "At a charge of −2, its 5 nearest Se (at first 3.22 to 3.52 Å away) move about 0.1 Å outwards, and its 4 nearest S (at first 3.36 Å away) move by under 0.05 Å on average. At a charge of +2, one Se atom nearby moves 2.6 Å towards the site, and then has 2 Se at 2.40 Å. At a charge of +4, one Se atom nearby moves 2.6 Å towards the site, and then has 2 Se at 2.38 to 2.41 Å, and 5 atoms have between them formed 1 S–Se bond of 2.25 Å and 2 Se–Se bonds of 2.38 to 2.41 Å.", "These further numbers aren't settled. By HSE06's own states, at +4, +3, +2, 0 and −2, (+2/−2) lies 0.51 eV below the conduction-band bottom.", "The remaining notes are on the crystal's structure and ground state.", "At its size, the gap in r²SCAN+rVV10 is typically 20 to 40% too narrow, by our tests, and can be under half the real one."], "on_the_method": {"known_error": "This sort of defect wasn't checked systematically, but donors' levels deeper than 0.1 eV were 0.3 eV from measured ones on average, and anion vacancies' 0.5 eV."}}, "run_times": {"this_property": ["Our DFT code, r²SCAN single point, 2 runs (7 atoms): 9 s (75 k-points) and 11 s (243 k-points) on 4 vCPUs (AMD EPYC).", "Our DFT code, r²SCAN single point with band energies, 2 runs (7 atoms, 147 k-points): 10 s (bands at 7 k-points) and 16 s (bands at 65 k-points) on 4 vCPUs (AMD EPYC).", "Our DFT code, HSE06 single point with band energies (7 atoms, 72 k-points, bands at 1 k-point): 33 s on 16 vCPUs (AMD EPYC).", "Our DFT code, r²SCAN single point with band energies (7 atoms, 147 k-points, bands at 4 k-points): 15 s on 4 vCPUs (Intel Xeon).", "Our DFT code, r²SCAN DFPT Γ-point phonons, permittivity and Born charges with their ground state (7 atoms, 147 k-points, further k-points of its own for the field's response): 24 s on 16 vCPUs (AMD EPYC).", "pydefect, finite-size charge corrections, 33 runs: 2 to 3 s each on 4 vCPUs, summing to 79 s.", "Its runs, timed or not, include those on the perfect crystal, and the semilocal search for the defect's structures."]}}